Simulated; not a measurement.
{"material": "amorphous SiO₂/largely crystalline HfO₂ with an oxide layer of 50% Tb and 50% Tm", "family": "dipole layers between amorphous silica and largely crystalline hafnia", "design": {"dopant": "Tb", "codopant": "Tm", "share": 50}, "added_cations_1e14_per_cm2": {"Tb": 3.63, "Tm": 3.63}, "method": "Learned potentials made this structure. NEP89 quenched the two films, and PET-MAD relaxed them, and then, with every mass set to 25 u, melted the middle of the stack at 5000 K, held it at 3200 K for 4.5 ps, cooled it to 1400 K in 9 ps and then to 100 K, and relaxed it. r²SCAN in our DFT code at 500 eV (PAW, Γ point, dipole correction) then relaxed it for up to 12 steps, towards 0.12 eV/Å. Atoms tagged 0 stayed where the potentials put them, and those tagged 2 moved as one body. The undoped stacks' and crystalline oxides' values were calculated beforehand in our DFT code, with the same PAW files. A threshold shift is the vacuum step of a blank, which is the same stack with a layer of HfO₂, less this stack's. The learned potential is poor for open 4f shells, so it melted Y in place of Tb, and only the DFT relaxation tells the two apart. There Tb is trivalent, with its 4f electrons held in the core, so their levels are left out of the gap. The learned potential is poor for open 4f shells, so it melted Lu in place of Tm, and only the DFT relaxation tells the two apart. There Tm is trivalent, with its 4f electrons held in the core, so their levels are left out of the gap.", "check_against_measurements": "This method missed its check: for six elements, differences between mean shifts were 0.32 V off, where 0.25 was allowed and predicting no change gives 0.44. That supports a large change's direction, and not its size. The other quantities are unchecked. No measured shift was compared for Tb. No measured shift was compared for Tm.", "limits": "There is no silicon channel, gate metal or fixed charge, and the layer was put at the interface by hand. The potentials have no explicit long-range electrostatics. PET-MAD's energies favour large dipoles more than r²SCAN's do, so it probably exaggerates differences between layers. The slab's free faces can set its gap. The melt's height is fixed by an assumed volume for each oxide, which the added thickness mostly repeats.", "note": "This is one small glass. Its step scatters from glass to glass by 0.6 to 1.2 V, depending on the layer, so only the mean of many is a prediction. A state's shares are as our DFT code divides it among the atoms, and another division would give other shares.", "caution": "Some of these results are doubtful; see the notes after them.", "zero_of_the_shifts": "The blank only adds HfO₂ to HfO₂, which should shift nothing, yet its vacuum step lies 0.26 ± 0.05 V from that of the stack with no layer, for an unknown cause. So the zero of these shifts is unsure by about that much, and those from the blank were mostly more negative than the measured ones.", "threshold_shift_of_all_cells_V": {"mean": -0.295, "standard_error": 0.077, "cells": 128, "mean_from_the_stack_with_no_layer": -0.03}, "r2SCAN": {"vacuum_step_hafnia_less_silica_eV": -2.452, "slab_gap_eV": 3.676, "highest_filled_state_shares": {"O": 0.95, "Si": 0.03, "Hf": 0.0, "Tb": 0.02, "Tm": 0.01}, "lowest_empty_state_shares": {"O": 0.41, "Si": 0.0, "Hf": 0.56, "Tb": 0.01, "Tm": 0.02}, "threshold_shift_V": 0.772, "largest_force_left_eV_per_angstrom": 0.064, "dopants": {"Tb": {"effective_coordination_number": 5.58, "oxygen_bond_angstrom": 2.287, "share_of_its_oxygens_on_Si": 0.33, "share_of_its_oxygens_on_Hf": 0.86}, "Tm": {"effective_coordination_number": 4.87, "oxygen_bond_angstrom": 2.203, "share_of_its_oxygens_on_Si": 0.29, "share_of_its_oxygens_on_Hf": 0.76}}, "Si_O_Si_bridges": 40, "oxygens_on_one_Si": 16, "O_O_bonds": 0}, "structure_from_the_learned_potentials": {"cell_angstrom": [10.5, 10.5, 29.0], "elements": "O O Si O O Si O Si Si O O O Si O O O O O O O O O O Si O O O O O Si Si O Si Si O O O O Si O O O O Si Si O Si Si Si O O Si Si O Si O O O Si O O O Si O Si O O Si O O O Si O O Hf O O O Hf O Hf O O O O O O Hf O O Hf O O O O O Hf O Hf O Hf O Hf O Hf Hf O Hf Hf Hf O Hf O O Hf O O Hf O Hf O Hf O O O O O O O O Hf Hf O Hf O O O O Hf O Hf O O O O Tb Tm O Tm O Tb O O O O Tm Tb Tb Tm O O O O O", "tags": "10111001000001111011110001100110010111100010001010000010110100100001101012122121121112211211112112221122221222212121212211221221111211122221121211111111111111111111", "positions_angstrom": [[7.163, 6.121, 10.588], [4.267, 9.809, 8.814], [1.91, 1.838, 11.419], [4.627, 2.522, 13.973], [2.311, 1.068, 12.842], [1.011, 0.326, 6.767], [6.202, 9.382, 6.894], [5.77, 8.445, 12.644], [4.406, 6.244, 7.236], [1.91, 1.123, 5.665], [3.037, 5.492, 7.626], [6.726, 3.792, 5.206], [10.164, 8.204, 6.654], [1.142, 6.435, 9.896], [3.483, 9.72, 19.065], [10.059, 10.152, 12.928], [0.287, 2.124, 11.037], [7.624, 4.59, 7.624], [2.58, 8.64, 10.253], [4.519, 7.803, 11.89], [2.797, 3.199, 11.542], [2.482, 0.809, 10.286], [8.337, 10.475, 7.884], [10.288, 6.881, 9.196], [7.386, 8.302, 8.933], [1.821, 4.032, 9.36], [7.017, 8.543, 11.574], [5.408, 3.419, 7.488], [9.9, 5.67, 8.19], [2.967, 7.547, 11.412], [9.303, 3.316, 14.814], [10.489, 1.35, 7.472], [3.357, 1.663, 6.192], [1.764, 5.082, 10.62], [8.288, 2.269, 6.553], [7.894, 10.44, 14.118], [3.194, 5.872, 11.074], [8.6, 3.859, 11.159], [7.693, 7.628, 10.377], [9.252, 4.658, 5.702], [2.946, 2.609, 7.473], [0.332, 9.541, 6.041], [1.93, 7.64, 12.611], [2.288, 4.052, 7.802], [7.985, 3.82, 6.234], [8.599, 2.178, 9.188], [9.176, 2.382, 10.735], [4.647, 9.438, 7.273], [2.748, 10.006, 9.375], [0.233, 6.815, 6.019], [1.908, 10.267, 7.991], [6.268, 4.406, 8.477], [8.918, 1.454, 7.791], [4.84, 5.424, 5.87], [1.252, 9.808, 16.119], [10.433, 8.205, 8.268], [6.284, 4.654, 12.512], [6.298, 3.816, 9.965], [7.622, 9.087, 7.548], [9.296, 7.373, 10.398], [4.16, 0.255, 6.42], [5.475, 5.844, 8.444], [8.898, 0.762, 13.087], [4.175, 7.852, 7.026], [10.364, 5.351, 6.658], [8.543, 8.26, 6.495], [1.026, 4.237, 6.8], [7.134, 4.594, 11.15], [8.101, 3.064, 15.942], [4.233, 2.712, 5.276], [8.359, 1.288, 11.653], [5.255, 3.833, 5.891], [5.166, 6.087, 18.109], [6.704, 0.756, 23.734], [6.692, 2.592, 19.624], [6.707, 4.256, 23.743], [1.453, 0.754, 23.734], [2.535, 1.85, 18.22], [2.748, 9.496, 23.365], [8.391, 6.06, 16.352], [6.466, 5.819, 19.602], [9.474, 2.504, 21.974], [5.216, 0.831, 15.782], [1.005, 9.491, 17.742], [9.498, 2.058, 13.864], [9.145, 7.756, 23.786], [6.752, 6.002, 21.782], [3.803, 0.698, 14.07], [5.442, 4.147, 20.217], [6.749, 9.506, 21.776], [1.259, 5.967, 19.546], [8.011, 6.834, 18.959], [4.032, 3.673, 16.381], [5.707, 7.836, 20.088], [6.753, 2.512, 21.78], [5.99, 9.551, 17.969], [9.152, 7.58, 17.65], [1.501, 6.0, 21.782], [2.751, 2.5, 23.368], [6.705, 7.757, 23.735], [7.06, 9.771, 19.662], [7.774, 4.206, 19.087], [8.0, 9.502, 23.36], [4.221, 9.498, 21.974], [0.087, 0.754, 22.26], [8.001, 2.502, 23.364], [6.081, 4.906, 15.216], [8.001, 6.003, 23.367], [2.749, 5.998, 23.369], [0.086, 7.753, 22.261], [3.894, 7.75, 23.792], [4.491, 8.01, 18.38], [3.899, 4.248, 23.794], [5.955, 2.426, 17.77], [5.335, 7.75, 22.264], [0.337, 7.778, 20.139], [4.223, 6.0, 21.981], [9.573, 9.063, 14.499], [1.452, 7.75, 23.737], [0.09, 4.253, 22.264], [0.221, 4.285, 20.22], [1.657, 9.276, 19.657], [9.145, 0.75, 23.785], [9.472, 9.504, 21.968], [0.005, 2.672, 18.101], [3.893, 0.745, 23.787], [1.503, 2.51, 21.781], [2.626, 0.088, 15.713], [8.051, 1.083, 19.408], [0.594, 0.665, 19.981], [5.781, 2.924, 15.765], [5.34, 4.252, 22.268], [4.527, 8.001, 16.362], [1.332, 2.649, 19.628], [5.566, 0.795, 20.077], [4.226, 2.502, 21.98], [1.499, 9.501, 21.778], [9.149, 4.251, 23.788], [5.335, 0.75, 22.262], [8.796, 9.268, 18.768], [7.712, 6.021, 14.482], [1.456, 4.253, 23.742], [9.29, 7.213, 13.847], [9.473, 6.003, 21.978], [3.02, 5.386, 14.334], [4.411, 0.832, 17.932], [4.371, 5.841, 15.944], [0.062, 6.11, 17.929], [4.101, 4.34, 12.747], [8.32, 8.692, 16.128], [6.282, 9.371, 15.567], [6.352, 7.605, 13.954], [2.682, 7.356, 19.102], [2.181, 4.385, 18.627], [8.92, 4.591, 13.897], [9.202, 4.372, 17.542], [9.742, 0.605, 18.032], [0.903, 6.13, 13.639], [1.986, 3.36, 16.791], [0.138, 3.8, 15.656], [10.399, 0.198, 15.88], [5.156, 9.797, 13.419], [0.876, 4.905, 11.947], [0.879, 8.424, 15.337]]}, "structure_after_r2SCAN": {"cell_angstrom": [10.5, 10.5, 29.0], "elements": "O O Si O O Si O Si Si O O O Si O O O O O O O O O O Si O O O O O Si Si O Si Si O O O O Si O O O O Si Si O Si Si Si O O Si Si O Si O O O Si O O O Si O Si O O Si O O O Si O O Hf O O O Hf O Hf O O O O O O Hf O O Hf O O O O O Hf O Hf O Hf O Hf O Hf Hf O Hf Hf Hf O Hf O O Hf O O Hf O Hf O Hf O O O O O O O O Hf Hf O Hf O O O O Hf O Hf O O O O Tb Tm O Tm O Tb O O O O Tm Tb Tb Tm O O O O O", "tags": "10111001000001111011110001100110010111100010001010000010110100100001101012122121121112211211112112221122221222212121212211221221111211122221121211111111111111111111", "positions_angstrom": [[7.207, 6.114, 10.513], [4.267, 9.809, 8.814], [1.868, 1.763, 11.421], [4.71, 2.386, 13.732], [2.207, 1.015, 12.868], [1.011, 0.326, 6.767], [6.202, 9.382, 6.894], [5.738, 8.351, 12.494], [4.406, 6.244, 7.236], [1.91, 1.123, 5.665], [3.037, 5.492, 7.626], [6.726, 3.792, 5.206], [10.164, 8.204, 6.654], [1.147, 6.418, 9.883], [3.388, 9.566, 18.782], [9.956, 10.059, 12.673], [0.266, 2.07, 11.015], [7.624, 4.59, 7.624], [2.562, 8.574, 10.206], [4.533, 7.674, 11.713], [2.8, 3.086, 11.532], [2.469, 0.724, 10.32], [8.337, 10.475, 7.884], [10.288, 6.881, 9.196], [7.386, 8.302, 8.933], [1.797, 3.983, 9.343], [7.026, 8.535, 11.513], [5.408, 3.419, 7.488], [9.9, 5.67, 8.19], [2.95, 7.438, 11.322], [9.3, 3.246, 14.601], [10.489, 1.35, 7.472], [3.357, 1.663, 6.192], [1.727, 5.041, 10.57], [8.288, 2.269, 6.553], [7.864, 10.389, 13.986], [3.189, 5.761, 11.0], [8.656, 3.891, 11.072], [7.726, 7.626, 10.344], [9.252, 4.658, 5.702], [2.946, 2.609, 7.473], [0.332, 9.541, 6.041], [1.97, 7.479, 12.572], [2.288, 4.052, 7.802], [7.985, 3.82, 6.234], [8.599, 2.178, 9.188], [9.176, 2.385, 10.706], [4.647, 9.438, 7.273], [2.739, 9.961, 9.364], [0.233, 6.815, 6.019], [1.908, 10.267, 7.991], [6.268, 4.406, 8.477], [8.918, 1.454, 7.791], [4.84, 5.424, 5.87], [1.252, 9.619, 15.869], [10.433, 8.205, 8.268], [6.412, 4.714, 12.497], [6.286, 3.819, 9.976], [7.622, 9.087, 7.548], [9.325, 7.387, 10.406], [4.16, 0.255, 6.42], [5.475, 5.844, 8.444], [8.854, 0.703, 12.949], [4.175, 7.852, 7.026], [10.364, 5.351, 6.658], [8.543, 8.26, 6.495], [1.026, 4.237, 6.8], [7.197, 4.605, 11.087], [8.075, 2.997, 15.7], [4.233, 2.712, 5.276], [8.266, 1.345, 11.595], [5.255, 3.833, 5.891], [5.09, 5.918, 17.921], [6.644, 0.582, 23.449], [6.653, 2.409, 19.359], [6.648, 4.082, 23.459], [1.393, 0.58, 23.45], [2.394, 1.665, 17.926], [2.689, 9.323, 23.081], [8.349, 5.997, 16.054], [6.443, 5.633, 19.35], [9.414, 2.33, 21.69], [5.203, 0.681, 15.553], [0.871, 9.26, 17.47], [9.556, 1.946, 13.733], [9.086, 7.582, 23.502], [6.692, 5.829, 21.498], [3.823, 0.583, 13.909], [5.383, 3.969, 19.939], [6.689, 9.332, 21.492], [1.235, 5.794, 19.248], [8.024, 6.507, 18.6], [4.044, 3.386, 16.209], [5.708, 7.674, 19.82], [6.694, 2.339, 21.496], [5.928, 9.397, 17.716], [9.157, 7.452, 17.398], [1.441, 5.826, 21.498], [2.691, 2.326, 23.083], [6.645, 7.583, 23.451], [6.984, 9.615, 19.413], [7.732, 4.005, 18.88], [7.941, 9.329, 23.076], [4.161, 9.325, 21.69], [0.027, 0.58, 21.976], [7.942, 2.328, 23.08], [5.997, 4.774, 15.051], [7.942, 5.829, 23.083], [2.69, 5.824, 23.085], [0.026, 7.579, 21.977], [3.834, 7.576, 23.508], [4.442, 7.871, 18.157], [3.839, 4.075, 23.51], [5.998, 2.208, 17.504], [5.275, 7.577, 21.98], [0.27, 7.588, 19.857], [4.164, 5.827, 21.697], [9.539, 8.962, 14.252], [1.393, 7.576, 23.453], [0.03, 4.08, 21.98], [0.146, 4.142, 19.92], [1.571, 9.102, 19.38], [9.086, 0.577, 23.501], [9.413, 9.33, 21.684], [-0.149, 2.482, 17.808], [3.834, 0.571, 23.503], [1.444, 2.336, 21.496], [2.681, -0.155, 15.565], [7.987, 0.89, 19.152], [0.488, 0.481, 19.694], [5.816, 2.756, 15.532], [5.28, 4.079, 21.984], [4.48, 7.807, 16.162], [1.177, 2.46, 19.295], [5.475, 0.636, 19.812], [4.166, 2.329, 21.696], [1.44, 9.327, 21.494], [9.089, 4.077, 23.504], [5.275, 0.577, 21.978], [8.716, 9.041, 18.62], [7.616, 5.858, 14.18], [1.397, 4.079, 23.458], [9.159, 7.138, 13.621], [9.414, 5.829, 21.694], [2.883, 5.083, 14.31], [4.318, 0.714, 17.659], [4.297, 5.628, 15.859], [0.087, 6.004, 17.614], [4.098, 4.251, 12.659], [8.39, 8.757, 15.995], [6.263, 9.21, 15.402], [6.293, 7.5, 13.798], [2.652, 7.199, 18.902], [2.08, 4.216, 18.269], [8.958, 4.51, 13.669], [9.15, 4.319, 17.34], [9.611, 0.379, 17.681], [0.812, 5.989, 13.609], [1.946, 3.166, 16.436], [0.095, 3.789, 15.449], [10.49, 0.098, 15.57], [5.113, 9.694, 13.233], [0.848, 4.808, 11.879], [0.829, 8.245, 15.087]]}, "notes_on_the_results": {"known_limit": "Where our DFT code holds a lanthanide's 4f shell in the core, it uses pslibrary's PAW files with an added f projector. That projector was set by agreement with VASP, so a repeat in VASP isn't wholly independent. "}, "run_times": ["melt and quench of 2 cells with the learned potential PET-MAD, 64 runs (164 atoms): 1,967 to 5,433 s each on 4 vCPUs (AMD EPYC, Intel Xeon).", "r²SCAN relaxation in our DFT code, 128 runs (164 atoms): 155 to 978 s each on 16 vCPUs (AMD EPYC, Intel Xeon).", "HSE06 single point in our DFT code, 4 runs (164 atoms): 608 to 1,750 s each on 16 vCPUs (AMD EPYC, Intel Xeon)."]}